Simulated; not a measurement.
{"formula": "Ba2Ag4AuGa3", "space_group": "P-4m2", "property": "orbital make-up of the electronic states", "method": {"name": "r²SCAN, with Löwdin's projections of the states", "program": "our DFT code", "known_error": "In our tests on 61 crystals, our DFT code and VASP agreed within 0.05 eV on a centre and 1 point on a share nine times in ten, but another choice of orbitals often changes a share by 10 to 60% of itself, and typically moves a centre by 0.1 eV, or by 0.3 for an early metal's d and 0.7 for a metal's p."}, "notes": ["Our DFT code projects the states on free atoms' orbitals, made orthogonal by Löwdin's method, and our own script averages over energy, so counts and shares are approximate.", "A shell's centre is the mean energy of the middle 80% of its filled states, over all its element's atoms, and its marks are the means around their 10% and 90% points. Its count includes its share of the bonds, so a formally empty shell has one too.", "Energies are from the Fermi level, and states are counted down to −12 eV, or −17 for Ba 5p, Ga 4s and Ga 4p. A shell may have gaps between its marks, so its centre is a mean and needn't be a level. Weight in a distant band can pull a mark far out, and the centre too.", "Densities of states are of both spins, and are converged to about 5%, except beside narrow peaks and in dips. Those at the Fermi level are averaged over about 0.1 eV, so beside a steep edge they take in its tail.", "The rest of the states lies in shells that aren't named, such as most elements' outer s, or in no orbital, as between the atoms. Most metals' empty p shells aren't projected on, so their neighbours' counts and shares take in part of that weight.", "The empty d shell of Ba is projected on for the shares, and not for the counts.", "The d shell of Ba is wide enough to take in part of the neighbours' states, so its weight at the Fermi level can be too high.", "These states are calculated without spin–orbit coupling, which would split Au 5d and Ba 5p."], "values": {"filled_shells": {"Ba 5p": {"electrons_per_atom": 6.0, "centre_eV": -13.74, "lower_mark_eV": -13.8, "upper_mark_eV": -13.3}, "Ag 4d": {"electrons_per_atom": 9.8, "centre_eV": -5.12, "lower_mark_eV": -5.8, "upper_mark_eV": -4.0}, "Au 5d": {"electrons_per_atom": 9.8, "centre_eV": -4.29, "lower_mark_eV": -5.6, "upper_mark_eV": -3.1}, "Ga 4s": {"electrons_per_atom": 1.6, "centre_eV": -6.1, "lower_mark_eV": -7.8, "upper_mark_eV": -1.8}, "Ga 4p": {"electrons_per_atom": 2.6, "centre_eV": -2.22, "lower_mark_eV": -5.9, "upper_mark_eV": -0.2}}, "states_at_the_fermi_level_per_eV_per_atom": 0.56, "mean_states_per_eV_per_atom_in_ranges_from_the_fermi_level": {"−1.5 to 0 eV": 0.38, "−0.3 to 0 eV": 0.47, "0 to 0.3 eV": 0.59, "0 to 1.5 eV": 0.47}, "shares_at_the_fermi_level_percent": {"Ga 4p": 55, "Ba 5d": 24, "Ag 4d": 5, "Ga 4s": 3, "Au 5d": 1, "the rest": 12}, "states_at_the_fermi_level_per_eV_per_atom_of_its_element": {"Ba 5d": 0.68, "Ag 4d": 0.073, "Au 5d": 0.07, "Ga 4s": 0.058, "Ga 4p": 1.03}}, "structure": {"cell": {"a": 4.752, "c": 10.532}, "sites": [["Ba", "2g", 0, 0.5, 0.2573], ["Ag", "1a", 0, 0, 0], ["Ag", "1b", 0.5, 0.5, 0], ["Ag", "2g", 0, 0.5, 0.6362], ["Au", "1c", 0.5, 0.5, 0.5], ["Ga", "1d", 0, 0, 0.5], ["Ga", "2g", 0, 0.5, 0.8882]], "relaxed_in": "r²SCAN", "starting_structure": "a calculated one from the Alexandria database"}, "ground_state": {"method": "r²SCAN", "program": "our DFT code", "energy_above_hull_meV_per_atom": 84, "magnetic_order": "none"}, "notes_on_the_results": {"notes": ["Within 1.5 eV of the Fermi level the density of states, per eV and atom and averaged over about 0.1 eV, is highest (0.63) at +0.10 eV. Within 1.5 eV of the Fermi level it is lowest (0.25) at −1.30 eV."]}, "run_times": {"this_property": ["Our DFT code, r²SCAN single point with density of states, 2 runs (10 atoms, 256 k-points, 1,372-point k-mesh for the density of states): 41 to 63 s each on 16 vCPUs.", "Of these, the runs added for the analysis of the shells (methods run: r²SCAN) used 11 vCPU-minutes.", "Of these, the runs added for the analysis of the Fermi level (methods run: r²SCAN) used 17 vCPU-minutes.", "A calculation may also rest on runs that weren't added for it."]}}